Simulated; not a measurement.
{"formula": "Al3CrO6", "space_group": "Pc", "property": "phonon spectrum", "method": {"name": "harmonic phonons by finite displacements in r²SCAN+U", "program": "The DFT code for the forces and phonopy 4.13 for the interpolation, with our own scripts for the force constants and sums", "known_error": "In our tests of r²SCAN on magnetic insulators, mostly with a U, the highest optical frequency at Γ, without any longitudinal shift, was typically 1% from the measured one and at worst 35% (17 crystals), and the entropy, which lacks the spins' part, up to 22% too low (4)."}, "notes": ["The force constants are from frozen waves at 8 distinct wavevectors, on a superlattice that is at least 9 Å across.", "The LO–TO splitting is from Born charges and ε∞ found by perturbation theory with PBEsol+U, on the crystal as relaxed in PBEsol+U, with a U of 2.8 eV on Cr, so the longitudinal modes and the highest frequency are less sure than the rest.", "The optical frequencies at Γ are without the shift of the longitudinal modes.", "On a superlattice under 10 Å across the displacements may be off by 5% or more, since it has few of the long waves on which they rest.", "The sums over the modes are given whether or not the crystal survives to each temperature, and leave out anharmonicity, thermal expansion and the spins' part.", "An instability between the calculated wavevectors could be missed, as could a weak one to a uniform strain.", "The Debye temperature is that of a Debye spectrum with the same mean frequency, and can lie far from the usual one, which rests on the sound waves.", "The dispersion's lines are in the reciprocal axes of the conventional cell, and run from Γ up to the wave that doubles the primitive cell. A point with * is interpolated, which is least sure for the lowest branches, and can make a real mode imaginary. At ζ = 0 the longitudinal modes have their shift for that direction. On a superlattice under 10 Å across, a low mode with * can be off by half or more, as one was in our test of HfVGe.", "Wavevectors q are in the reciprocal axes of the conventional cell.", "The remaining notes are on the crystal's structure and ground state.", "In our tests on oxides, the gap in r²SCAN with a U missed measured ones by 0.5 eV on average, and was about as often too wide as too narrow.", "r²SCAN+U can choose the wrong magnetic order, or give one to a crystal that really has none."], "values": {"has_imaginary_modes": false, "highest_frequency_cm-1": 837, "optical_frequencies_at_gamma_cm-1": [204, 230, 258, 284, 291, 296, 314, 333, 341, 341, 353, 360, 360, 372, 379, 382, 390, 394, 402, 405, 416, 417, 428, 430, 437, 440, 472, 483, 488, 507, 507, 507, 528, 544, 552, 556, 556, 557, 570, 577, 587, 606, 612, 616, 628, 630, 633, 644, 659, 687, 704, 706, 729, 737, 741, 748, 778], "highest_longitudinal_frequency_at_gamma_cm-1": 837, "frequencies_at_zone_boundary_cm-1": {"q = (0, 0, 1/2)": [136, 136, 141, 141, 220, 220, 273, 273, 288, 288, 324, 324, 359, 359, 370, 370, 379, 379, 389, 389, 402, 402, 423, 423, 428, 428, 451, 451, 472, 472, 488, 488, 505, 505, 517, 517, 537, 537, 554, 554, 566, 566, 594, 594, 605, 605, 627, 627, 644, 644, 669, 669, 698, 698, 731, 731, 746, 746, 816, 816], "q = (1/2, 0, 0)": [159, 180, 183, 194, 249, 263, 268, 268, 272, 291, 295, 314, 350, 360, 364, 372, 373, 379, 386, 398, 402, 414, 421, 424, 431, 434, 448, 458, 463, 475, 477, 491, 498, 501, 518, 525, 533, 538, 545, 554, 562, 563, 582, 593, 616, 618, 629, 631, 645, 649, 661, 666, 688, 704, 720, 731, 765, 772, 786, 827], "q = (0, 1/2, 0)": [173, 187, 190, 199, 238, 244, 256, 263, 275, 294, 301, 328, 340, 348, 355, 363, 364, 373, 387, 394, 401, 407, 411, 418, 429, 451, 456, 457, 465, 480, 485, 497, 505, 509, 513, 514, 518, 523, 538, 539, 553, 568, 569, 591, 603, 604, 626, 631, 640, 643, 650, 659, 706, 731, 737, 740, 754, 757, 805, 830], "q = (1/2, 1/2, 0)": [191, 216, 225, 236, 255, 257, 272, 279, 298, 312, 318, 321, 333, 334, 342, 343, 354, 357, 370, 377, 379, 388, 410, 411, 424, 431, 438, 443, 468, 468, 475, 485, 492, 504, 506, 527, 538, 547, 553, 558, 574, 582, 593, 603, 610, 614, 633, 633, 642, 656, 670, 673, 714, 714, 729, 736, 742, 743, 782, 788], "q = (1/2, 0, 1/2)": [201, 201, 204, 204, 217, 217, 235, 235, 288, 288, 305, 305, 356, 356, 374, 374, 387, 387, 404, 404, 408, 408, 429, 429, 440, 440, 466, 466, 480, 480, 489, 489, 503, 503, 512, 512, 520, 520, 533, 533, 541, 541, 587, 587, 603, 603, 631, 631, 659, 659, 669, 669, 679, 679, 732, 732, 783, 783, 806, 806], "q = (0, 1/2, 1/2)": [205, 205, 218, 218, 224, 224, 233, 233, 286, 286, 299, 299, 353, 353, 365, 365, 382, 382, 396, 396, 420, 420, 425, 425, 436, 436, 451, 451, 464, 464, 483, 483, 505, 505, 508, 508, 527, 527, 531, 531, 568, 568, 590, 590, 607, 607, 611, 611, 635, 635, 648, 648, 719, 719, 737, 737, 789, 789, 794, 794], "q = (1/2, 1/2, 1/2)": [227, 227, 232, 232, 249, 249, 265, 265, 284, 284, 294, 294, 338, 338, 342, 342, 375, 375, 385, 385, 392, 392, 413, 413, 440, 440, 453, 453, 478, 478, 486, 486, 496, 496, 507, 507, 530, 530, 548, 548, 580, 580, 597, 597, 604, 604, 624, 624, 652, 652, 659, 659, 718, 718, 728, 728, 766, 766, 779, 779]}, "dispersion_cm-1": {"(ζ, 0, 0)": {"ζ = 0": [0, 0, 0, 204, 230, 258, 284, 291, 296, 315, 333, 341, 342, 353, 360, 360, 372, 380, 382, 390, 395, 405, 414, 417, 420, 430, 437, 438, 455, 479, 483, 488, 507, 507, 509, 528, 544, 552, 556, 557, 568, 577, 587, 606, 612, 616, 626, 630, 633, 644, 659, 687, 703, 706, 726, 737, 741, 745, 778, 827], "ζ = 1/4*": [90, 98, 162, 219, 238, 243, 260, 285, 289, 296, 310, 330, 349, 354, 362, 368, 379, 382, 385, 395, 401, 410, 413, 423, 426, 433, 447, 456, 460, 469, 481, 485, 496, 499, 521, 534, 538, 547, 550, 554, 565, 567, 594, 594, 608, 614, 627, 633, 640, 652, 658, 674, 693, 706, 721, 736, 753, 768, 775, 828], "ζ = 1/2": [159, 180, 183, 194, 249, 263, 268, 268, 272, 291, 295, 314, 350, 360, 364, 372, 373, 379, 386, 398, 402, 414, 421, 424, 431, 434, 448, 458, 463, 475, 477, 491, 498, 501, 518, 525, 533, 538, 545, 554, 562, 563, 582, 593, 616, 618, 629, 631, 645, 649, 661, 666, 688, 704, 720, 731, 765, 772, 786, 827]}, "(0, ζ, 0)": {"ζ = 0": [0, 0, 0, 204, 230, 258, 284, 291, 296, 315, 333, 341, 342, 354, 360, 360, 372, 379, 382, 390, 394, 402, 406, 416, 420, 428, 431, 440, 453, 472, 486, 488, 507, 507, 507, 535, 544, 552, 556, 557, 570, 570, 583, 607, 610, 616, 626, 628, 633, 644, 659, 687, 704, 706, 729, 737, 740, 748, 777, 837], "ζ = 1/4*": [95, 103, 177, 219, 229, 250, 263, 271, 281, 291, 312, 330, 335, 345, 356, 366, 374, 380, 390, 394, 394, 410, 419, 425, 434, 437, 440, 457, 463, 472, 481, 495, 498, 513, 515, 517, 528, 532, 546, 547, 559, 568, 588, 592, 607, 608, 625, 629, 639, 647, 649, 673, 706, 724, 732, 739, 741, 771, 777, 836], "ζ = 1/2": [173, 187, 190, 199, 238, 244, 256, 263, 275, 294, 301, 328, 340, 348, 355, 363, 364, 373, 387, 394, 401, 407, 411, 418, 429, 451, 456, 457, 465, 480, 485, 497, 505, 509, 513, 514, 518, 523, 538, 539, 553, 568, 569, 591, 603, 604, 626, 631, 640, 643, 650, 659, 706, 731, 737, 740, 754, 757, 805, 830]}, "(0, 0, ζ)": {"ζ = 0": [0, 0, 0, 204, 231, 258, 284, 291, 296, 315, 333, 341, 341, 353, 360, 360, 372, 381, 382, 391, 400, 405, 410, 417, 420, 430, 436, 437, 445, 480, 483, 491, 507, 507, 516, 528, 547, 554, 556, 557, 559, 577, 587, 600, 612, 616, 627, 629, 630, 644, 659, 687, 704, 706, 728, 737, 741, 748, 778, 812], "ζ = 1/4*": [72, 72, 115, 186, 201, 260, 276, 285, 301, 304, 325, 328, 349, 358, 360, 367, 376, 380, 384, 388, 402, 406, 411, 420, 427, 432, 437, 444, 460, 481, 483, 493, 497, 511, 519, 523, 542, 548, 551, 558, 564, 568, 591, 592, 611, 615, 627, 627, 632, 653, 654, 682, 701, 701, 730, 731, 743, 748, 798, 816], "ζ = 1/2": [136, 136, 141, 141, 220, 220, 273, 273, 288, 288, 324, 324, 359, 359, 370, 370, 379, 379, 389, 389, 402, 402, 423, 423, 428, 428, 451, 451, 472, 472, 488, 488, 505, 505, 517, 517, 537, 537, 554, 554, 566, 566, 594, 594, 605, 605, 627, 627, 644, 644, 669, 669, 698, 698, 731, 731, 746, 746, 816, 816]}}, "density_of_states": {"bin_width_cm-1": 50, "percent_of_modes": [0, 0, 1, 2, 6, 8, 5, 11, 11, 10, 12, 8, 9, 5, 6, 4, 2]}, "mean_frequency_cm-1": 480, "mean_frequency_by_element_cm-1": {"Al": 422, "Cr": 349, "O": 531}, "debye_temperature_of_the_mean_frequency_K": 921, "widest_gap_cm-1": 0, "zero_point_energy_meV_per_atom": 89.3, "vibrational_free_energy_meV_per_atom": {"50 K": 89, "100 K": 89, "200 K": 86, "298 K": 77, "600 K": 20, "1000 K": -109}, "vibrational_entropy_J_per_K_mol_atoms": {"50 K": 0.1, "100 K": 1.1, "200 K": 5.6, "298 K": 11.0, "600 K": 24.7, "1000 K": 36.5}, "isochoric_heat_capacity_J_per_K_mol_atoms": {"50 K": 0.4, "100 K": 3.0, "200 K": 10.8, "298 K": 16.2, "600 K": 22.1, "1000 K": 23.9}, "isochoric_specific_heat_at_298_K_J_per_g_K": 0.707, "mean_on_site_force_constant_N_per_m": {"Al": 320, "Cr": 442, "O": 289}, "rms_displacement_along_one_axis_at_298_K_Å": {"Al": 0.055, "Cr": 0.048, "O": 0.058}, "rms_displacement_along_one_axis_at_0_K_Å": {"Al": 0.042, "Cr": 0.033, "O": 0.048}, "rms_displacement_by_axis_at_298_K_Å": {"Al": {"a": 0.055, "b": 0.054, "c": 0.056}, "Cr": {"a": 0.049, "b": 0.048, "c": 0.048}, "O": {"a": 0.059, "b": 0.057, "c": 0.059}}}, "structure": {"cell": {"a": 5.186, "b": 4.821, "c": 7.096, "beta": 95.73}, "sites": [["Al", "2a", 0, 0.0016, 0], ["Al", "2a", 0.09, 0.4976, 0.7058], ["Al", "2a", 0.4932, 0.4983, 0.5025], ["Cr", "2a", 0.595, 0.0019, 0.2031], ["O", "2a", 0.141, 0.3429, 0.9496], ["O", "2a", 0.2842, 0.1994, 0.5972], ["O", "2a", 0.442, 0.3623, 0.2573], ["O", "2a", 0.6478, 0.1643, 0.9551], ["O", "2a", 0.7945, 0.3099, 0.599], ["O", "2a", 0.9555, 0.154, 0.2581]], "relaxed_in": "r²SCAN+U (U = 1 eV on Cr)", "starting_structure": "a calculated one from the Materials Project"}, "ground_state": {"method": "r²SCAN+U", "program": "dft", "energy_above_hull_meV_per_atom": 17, "magnetic_order": "antiferromagnetic"}, "notes_on_the_results": {"notes": ["The zone's boundary is listed only where a wave doubles the cell. The softest mode there has 39% of its kinetic energy on O, 34% on Al and 28% on Cr, and moves the atoms mostly along a.", "The spectrum has no gap wider than 6 cm⁻¹.", "The forces are those of its calculated antiferromagnetic order at 0 K."]}, "run_times": {"this_property": ["r²SCAN+U single point, 271 runs (spin-polarised): from 14 s (40 atoms, 32 k-points) to 60 s (80 atoms, 16 k-points) on 16 vCPUs, summing to 2.3 h.", "PBEsol+U single point, 2 runs (40 atoms, spin-polarised): 11 s (32 k-points) and 23 s (120 k-points) on 16 vCPUs (AMD EPYC).", "PBEsol+U relaxation (40 atoms, 32 k-points, spin-polarised, 5 steps): 20 s on 16 vCPUs (AMD EPYC).", "PBEsol+U single point with band energies, 2 runs (40 atoms, 120 k-points, spin-polarised): 32 s (bands at 14 k-points) and 52 s (bands at 62 k-points) on 16 vCPUs (AMD EPYC).", "PBEsol+U DFPT permittivity and Born charges with their ground state (40 atoms, 32 k-points, further k-points of its own for the field's response, spin-polarised): 48 s on 16 vCPUs (AMD EPYC).", "phonopy, phonon spectrum and thermal properties from given force constants (20 atoms): 8 s on 4 vCPUs (AMD EPYC).", "phonopy, phonon density of states from given force constants (20 atoms): 4 s on 4 vCPUs (AMD EPYC).", "phonopy, phonon dispersion from given force constants (20 atoms): 1 s on 4 vCPUs (AMD EPYC).", "Together these used 37 vCPU-hours."]}}